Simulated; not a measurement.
{"formula": "Ni3PdSi4", "space_group": "P2_1/m", "property": "electron–phonon coupling and superconductivity", "method": {"name": "Harmonic phonons and their coupling to the electrons by linear response in r²SCAN, without spin–orbit coupling, and then the isotropic Eliashberg equations, with an assumed μ* of 0.13, the conventional value (arXiv:cond-mat/9604124), which we take at the phonons' root mean square energy", "program": "dft", "known_error": "In our tests on 39 superconductors it gave 0.3 to 5.5 times the measured transition temperature, and typically 1.3 times, on 20 its λ was typically 1.5 times the value inferred from experiment, and a few metals that hardly superconduct, or don't, got transitions of up to 12 K."}, "notes": ["The mesh of phonons stands for a supercell 11 Å wide. The electrons' smearing of 0.4 eV, with which the phonons were calculated, can hide a weak charge-density wave. For the sums over the Fermi surface, the phonons and their coupling were interpolated onto a much denser mesh.", "A transition temperature of zero means that none was found down to 0.1 K."], "values": {"electron_phonon_coupling_lambda": 0.29, "lambda_by_the_element_that_moves": {"Ni": 0.13, "Pd": 0.06, "Si": 0.1}, "three_lowest_branches_share_of_lambda_percent": 18, "most_strongly_coupled_share_of_the_zone_that_gives_half_of_lambda_percent": 43, "superconducting_temperature_K": 0.0, "superconducting_temperature_at_other_mu_star_K": {"0.10": 0, "0.16": 0}, "superconducting_temperature_anisotropic_K": 0.0, "sommerfeld_coefficient_with_phonon_enhancement_mJ_per_K2_per_mol_of_formula_units": 6.4, "states_of_both_spins_at_fermi_level_per_eV_per_atom": 0.27, "plasma_energy_eV": 5.0, "root_mean_square_fermi_speed_1e6_m_per_s": 0.68, "coupling_weighted_logarithmic_mean_phonon_energy_meV": 21, "coupling_weighted_root_mean_square_phonon_energy_meV": 26, "lambda_times_mean_square_phonon_energy_meV2": 200, "phonon_energy_below_which_half_of_lambda_lies_meV": 20, "highest_phonon_energy_meV": 52}, "structure": {"cell": {"a": 5.247, "b": 3.362, "c": 11.474, "beta": 90.28}, "sites": [["Ni", "2e", 0.0026, 0.25, 0.3509], ["Ni", "2e", 0.5063, 0.25, 0.4103], ["Ni", "2e", 0.5079, 0.25, 0.9006], ["Pd", "2e", 0.0063, 0.25, 0.8412], ["Si", "2e", 0.1786, 0.25, 0.5395], ["Si", "2e", 0.2023, 0.25, 0.0392], ["Si", "2e", 0.6615, 0.25, 0.2203], ["Si", "2e", 0.6766, 0.25, 0.6979]], "relaxed_in": "r²SCAN", "starting_structure": "an ordered model of a disordered alloy, made by putting other elements into a structure from the Materials Project or the Crystallography Open Database and relaxing it with the learned potential PET-OMat"}, "ground_state": {"method": "r²SCAN", "program": "dft", "energy_above_hull_meV_per_atom": 32, "magnetic_order": "none"}, "notes_on_the_results": {"notes": ["With an eighth of the points on the mesh for the Fermi surface, λ comes out 7% lower. That is usually mostly the coarser mesh's own error, and no error bar. The full mesh's density of states is within 3% of the converged one. The phonons' own mesh wasn't refined. At q = (0, 0, 0.5), q = (0, 0.5, 0.5), q = (0.5, 0, −0.5) and q = (0.5, 0.5, −0.5) in the reciprocal axes of the cell that is given, where a distortion would double the primitive cell, the phonons are merely interpolated, so an instability there could be missed."]}, "run_times": {"this_property": ["r²SCAN single point, 2 runs (16 atoms): 8 s (48 k-points) and 70 s (420 k-points) on 4 vCPUs.", "r²SCAN relaxation (16 atoms, 192 k-points, 5 steps): 16 s on 16 vCPUs (AMD EPYC).", "r²SCAN DFPT electron–phonon coupling with its ground state, Boltzmann resistivity and Eliashberg equations (16 atoms, 216 k-points, 8-point q-mesh, 4,096-point fine k- and q-mesh): 7.6 h on 60 vCPUs (Intel Xeon).", "Together these used 453 vCPU-hours."]}}